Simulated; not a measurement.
{"formula": "Sc3SbN2", "space_group": "P6_3/mmc", "property": "orbital make-up of the electronic states", "method": {"name": "r²SCAN, with Löwdin's projections of the states", "program": "our DFT code", "known_error": "In our tests on 61 crystals, our DFT code and VASP agreed within 0.05 eV on a centre and 1 point on a share nine times in ten, but another choice of orbitals often changes a share by 10 to 60% of itself, and typically moves a centre by 0.1 eV, or by 0.3 for an early metal's d and 0.7 for a metal's p."}, "notes": ["Our DFT code projects the states on free atoms' orbitals, made orthogonal by Löwdin's method, and our own script averages over energy, so counts and shares are approximate.", "A shell's centre is the mean energy of the middle 80% of its filled states, over all its element's atoms, and its marks are the means around their 10% and 90% points. Its count includes its share of the bonds, so a formally empty shell has one too.", "What a shell has below the lowest energy that is counted, as in the 2s bands of N, O and F, is left out, so its count can be short.", "Energies are from the Fermi level, and states are counted down to −12 eV, or −17 for Sb 5s. A shell may have gaps between its marks, so its centre is a mean and needn't be a level. Weight in a distant band can pull a mark far out, and the centre too.", "Densities of states are of both spins, and are converged to about 5%, except beside narrow peaks and in dips. Those at the Fermi level are averaged over about 0.1 eV, so beside a steep edge they take in its tail.", "The rest of the states lies in shells that aren't named, such as most elements' outer s, or in no orbital, as between the atoms. Most metals' empty p shells aren't projected on, so their neighbours' counts and shares take in part of that weight.", "The d shell of Sc is wide enough to take in part of the neighbours' states, so its weight in the filled states and at the Fermi level can be too high.", "These states are calculated without spin–orbit coupling, which would split Sb 5p."], "values": {"filled_shells": {"Sc 3d": {"electrons_per_atom": 1.7, "centre_eV": -3.35, "lower_mark_eV": -5.6, "upper_mark_eV": -0.4}, "Sb 5s": {"electrons_per_atom": 1.6, "centre_eV": -10.21, "lower_mark_eV": -12.4, "upper_mark_eV": -5.8}, "Sb 5p": {"electrons_per_atom": 3.6, "centre_eV": -3.82, "lower_mark_eV": -6.8, "upper_mark_eV": -1.3}, "N 2p": {"electrons_per_atom": 4.2, "centre_eV": -4.3, "lower_mark_eV": -5.5, "upper_mark_eV": -3.4}}, "states_at_the_fermi_level_per_eV_per_atom": 0.4, "mean_states_per_eV_per_atom_in_ranges_from_the_fermi_level": {"−1.5 to 0 eV": 0.2, "−0.3 to 0 eV": 0.33, "0 to 0.3 eV": 0.44, "0 to 1.5 eV": 0.54}, "shares_at_the_fermi_level_percent": {"Sc 3d": 74, "Sb 5p": 17, "N 2p": 4, "Sb 5s": 1, "the rest": 5}, "states_at_the_fermi_level_per_eV_per_atom_of_its_element": {"Sc 3d": 0.59, "Sb 5s": 0.016, "Sb 5p": 0.4, "N 2p": 0.045}}, "structure": {"cell": {"a": 3.294, "c": 19.064}, "sites": [["Sc", "2a", 0, 0, 0], ["Sc", "4f", "1/3", "2/3", 0.1277], ["Sb", "2b", 0, 0, 0.25], ["N", "4f", "1/3", "2/3", 0.5696]], "relaxed_in": "r²SCAN", "starting_structure": "a calculated one from the Open Quantum Materials Database"}, "ground_state": {"method": "r²SCAN", "program": "our DFT code", "energy_above_hull_meV_per_atom": 156, "magnetic_order": "none"}, "notes_on_the_results": {"notes": ["Within 1.5 eV of the Fermi level the density of states, per eV and atom and averaged over about 0.1 eV, is highest (0.75) at +1.05 eV. Within 1.5 eV of the Fermi level it is lowest (0.092) at the lower end of that range."]}, "run_times": {"this_property": ["Our DFT code, r²SCAN single point with density of states (12 atoms, 432 k-points, 2,116-point k-mesh for the density of states): 15 s on 16 vCPUs (AMD EPYC)."]}}